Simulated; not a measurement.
{"formula": "CsRbTlBr3", "space_group": "P2_1/m", "property": "relaxed structure and formation energy", "method": {"name": "r²SCAN+rVV10", "program": "our DFT code"}, "notes": ["A learned potential took the relaxation's first steps, and DFT finished it. No distortion of lower symmetry was looked for, except any that an order of spins or orbitals brings, so the crystal may be unstable against one.", "The values with spin–orbit coupling rest on a further run, with no atom moved. All the others leave it out. In our tests on six compounds, our DFT code and VASP differed by 0.01 eV per atom on average in the coupling's effect on the formation energy.", "The hull is built from a list of measured and predicted phases of these elements, in the same method. Most of those were relaxed by a learned potential and then loosely by DFT, which in a few left the potential's cell as it was.", "Without spin–orbit coupling, which lowers free atoms of Tl, Pb, Bi and Po, the cohesive energy is too high.", "A label such as Br1 counts that element's sites, in the structure's order.", "The formation energy is relative to bcc Cs, bcc Rb, hcp Tl and solid Br₂.", "Our list of phases has no other structure of this formula, so none was compared.", "Without spin–orbit coupling, the gap in r²SCAN+rVV10 of a halide of Tl or Pb is typically about 10% too narrow.", "With spin–orbit coupling a gap in r²SCAN+rVV10 is usually too narrow, so it needn't be nearer the real one than the gap without."], "structure": {"cell": {"a": 8.508, "b": 4.683, "c": 12.646, "beta": 103.1}, "sites": [["Cs", "2e", 0.1547, 0.25, 0.194], ["Rb", "2e", 0.7351, 0.25, 0.4476], ["Tl", "2e", 0.3702, 0.25, 0.8619], ["Br", "2e", 0.0576, 0.25, 0.6673], ["Br", "2e", 0.5492, 0.25, 0.6586], ["Br", "2e", 0.7621, 0.25, 0.0095]], "relaxed_in": "r²SCAN+rVV10", "before_relaxation": {"source": "a calculated one from the Alexandria database", "space_group": "P2_1/m", "cell": {"a": 8.633, "b": 4.9, "c": 12.887, "beta": 102.48}, "sites": [["Cs", "2e", 0.1527, 0.25, 0.1941], ["Rb", "2e", 0.733, 0.25, 0.4465], ["Tl", "2e", 0.3651, 0.25, 0.8619], ["Br", "2e", 0.0565, 0.25, 0.6661], ["Br", "2e", 0.5484, 0.25, 0.6612], ["Br", "2e", 0.7554, 0.25, 0.0088]]}}, "values": {"formation_energy_eV_per_atom": -1.622, "energy_above_hull_meV_per_atom": 45, "cohesive_energy_eV_per_atom": 3.02, "band_gap_eV": 3.47, "gap_is_direct": false, "least_direct_gap_eV": 3.58, "density_g_per_cm3": 4.48, "volume_Å3_per_atom": 40.89, "magnetic_order": "none", "formation_energy_with_spin_orbit_eV_per_atom": -1.593, "band_gap_with_spin_orbit_eV": 3.29, "least_direct_gap_with_spin_orbit_eV": 3.4, "dimensions_of_bonding": 3, "is_polar": false, "nearest_neighbours_Å": {"Tl–Br": 3.19, "Rb–Br": 3.4, "Cs–Br": 3.62}, "neighbours": {"Cs": "7 Br at 3.62 to 3.66 Å", "Rb": "6 Br at 3.40 to 3.45 Å [RbBr₆ trigonal prism]", "Tl": "5 Br at 3.19 to 3.43 Å", "Br1": "1 Tl at 3.19 Å, 3 Rb (1 at 3.43 and 2 at 3.45 Å) and 2 Cs at 3.64 Å", "Br2": "1 Tl at 3.27 Å, 3 Rb (1 at 3.40 and 2 at 3.42 Å) and 2 Cs at 3.63 Å", "Br3": "3 Tl (2 at 3.20 and 1 at 3.43 Å) and 3 Cs (1 at 3.62 and 2 at 3.66 Å)"}, "lowest_mixture_of_other_formulas": [{"formula": "CsBr", "space_group": "Pm-3m", "share_of_atoms": 0.333, "formation_energy_eV_per_atom": -2.06, "structure_is_from": "the Materials Project"}, {"formula": "RbBr", "space_group": "Pm-3m", "share_of_atoms": 0.333, "formation_energy_eV_per_atom": -1.985, "structure_is_from": "the Materials Project"}, {"formula": "TlBr", "space_group": "Pm-3m", "share_of_atoms": 0.333, "formation_energy_eV_per_atom": -0.954, "structure_is_from": "the Materials Project"}], "energy_above_that_mixture_meV_per_atom": 45}, "notes_on_the_results": {"notes": ["Through its 5 Br, Tl shares edges with 2 Tl, and corners with 2 Tl (Tl–Br–Tl 94°). That count leaves out Cs and Rb.", "The RbBr in the mixture lies 3 meV per atom below its usual form, which is in space group Fm-3m (COD 9009737).", "No moments survive from a start with parallel spins.", "The band gap is indirect, from the zone-boundary point k = (0.5, 0, −0.5) to a point near k = (0.46, 0.48, −0.56). The least direct gap lies at a point near k = (0.33, 0.47, −0.44). Here k is in the reciprocal axes of the conventional cell."], "on_the_method": {"known_error": "On compounds with a large volume per atom in our tests, it missed measured formation enthalpies by 0.06 eV per atom and volumes by 1.7% on average. Its competing phases and elements may have used any of our builds. Put on one zero, their energies agreed within 0.13 meV per atom in nine of ten, but about one magnetic run in fifty ended in another state."}}, "run_times": {"relaxation_and_ground_state": ["The learned potential PET-MAD, first guess at the structure, which DFT may not use (12 atoms): 10 s on 4 vCPUs (Intel Xeon).", "Our DFT code, r²SCAN+rVV10 single point, 2 runs (12 atoms, 18 k-points): 8 s (spin-polarised) and 11 s on 4 vCPUs.", "Our DFT code, r²SCAN+rVV10 relaxation, 2 runs (12 atoms): 7 s (80 k-points, 2 steps) and 9 s (18 k-points, 7 steps) on 16 vCPUs (AMD EPYC).", "Our DFT code, r²SCAN+rVV10 single point with band energies, 4 runs (12 atoms, 24 k-points): from 9 s (bands at 65 k-points) to 12 s (bands at 74 k-points) on 16 vCPUs (Intel Xeon), summing to 42 s.", "Our DFT code, r²SCAN+rVV10+SOC single point with band energies, 2 runs (12 atoms, 18 k-points): 14 s (bands at 14 k-points) and 40 s (with a search for the band edges over many further k-points) on 16 vCPUs (Intel Xeon).", "Together these used 32 vCPU-minutes."]}}